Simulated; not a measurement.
{"formula": "MoO2(TeO3)", "space_group": "P2_1/c", "property": "orbital make-up of the electronic states", "method": {"name": "r²SCAN+rVV10, with Löwdin's projections of the states", "program": "our DFT code", "known_error": "In our tests on 61 crystals, our DFT code and VASP agreed within 0.05 eV on a centre and 1 point on a share nine times in ten, but another choice of orbitals often changes a share by 10 to 60% of itself, and typically moves a centre by 0.1 eV, or by 0.3 for an early metal's d and 0.7 for a metal's p."}, "notes": ["Our DFT code projects the states on free atoms' orbitals, made orthogonal by Löwdin's method, and our own script averages over energy, so counts and shares are approximate.", "A shell's centre is the mean energy of the middle 80% of its filled states, over all its element's atoms, and its marks are the means around their 10% and 90% points. Its count includes its share of the bonds, so a formally empty shell has one too.", "What a shell has below the lowest energy that is counted, as in the 2s bands of N, O and F, is left out, so its count can be short.", "Energies are from the valence-band top, and states are counted down to −12 eV, or −17 for Te 5s. A shell may have gaps between its marks, so its centre is a mean and needn't be a level. Weight in a distant band can pull a mark far out, and the centre too.", "The shares of the highest filled and the lowest empty state are means over any states that are degenerate with them. Those within 0.3 eV can differ, since a flatter band nearby can outweigh that state.", "The rest of the states lies in shells that aren't named, such as most elements' outer s, or in no orbital, as between the atoms. Most metals' empty p shells aren't projected on, so their neighbours' counts and shares take in part of that weight.", "These states are calculated without spin–orbit coupling, which would split Te 5p.", "The remaining notes are on the crystal's structure and ground state.", "In a wide-gap oxide of Ti, V, Nb, Ta, Mo or W, the gap in r²SCAN+rVV10 is typically 0 to 15% below the measured edge of absorption, by our tests."], "structure": {"cell": {"a": 4.706, "b": 13.691, "c": 5.848, "beta": 92.78}, "sites": [["Mo", "4e", 0.0199, 0.1091, 0.1648], ["Te", "4e", 0.4867, 0.0978, 0.6967], ["O", "4e", 0.1421, 0.6327, 0.0816], ["O", "4e", 0.2062, 0.0362, 0.8786], ["O", "4e", 0.2406, 0.2062, 0.1406], ["O", "4e", 0.2683, 0.645, 0.5559], ["O", "4e", 0.3115, 0.0225, 0.3343]], "relaxed_in": "r²SCAN+rVV10", "starting_structure": "a calculated one from the Open Quantum Materials Database"}, "values": {"filled_shells": {"Mo 4d": {"electrons_per_atom": 3.4, "centre_eV": -4.19, "lower_mark_eV": -6.1, "upper_mark_eV": -2.5}, "Te 5s": {"electrons_per_atom": 1.4, "centre_eV": -7.81, "lower_mark_eV": -10.5, "upper_mark_eV": -0.5}, "Te 5p": {"electrons_per_atom": 1.7, "centre_eV": -4.54, "lower_mark_eV": -6.4, "upper_mark_eV": -1.1}, "O 2p": {"electrons_per_atom": 4.8, "centre_eV": -2.75, "lower_mark_eV": -5.8, "upper_mark_eV": -0.8}}, "shares_within_0.3_eV_of_the_valence_band_top_percent": {"O 2p": 73, "Te 5s": 12, "Te 5p": 9, "Mo 4d": 2, "the rest": 4}, "shares_within_0.3_eV_of_the_conduction_band_bottom_percent": {"Mo 4d": 55, "O 2p": 29, "Te 5p": 9, "the rest": 7}, "shares_of_the_highest_filled_state_percent": {"O 2p": 72, "Te 5s": 13, "Te 5p": 11, "Mo 4d": 1, "the rest": 3}, "shares_of_the_lowest_empty_state_percent": {"Mo 4d": 57, "O 2p": 24, "Te 5p": 11, "the rest": 8}}, "ground_state": {"method": "r²SCAN+rVV10", "program": "our DFT code", "energy_above_hull_meV_per_atom": 16, "magnetic_order": "none"}, "run_times": {"this_property": ["Our DFT code, r²SCAN+rVV10 single point with density of states (28 atoms, 90 k-points, 480-point k-mesh for the density of states): 86 s on 16 vCPUs (AMD EPYC)."]}}